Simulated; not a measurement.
{"formula": "C24H20O10S2", "space_group": "P-1", "property": "relaxed structure and formation energy", "method": {"name": "r²SCAN+rVV10", "program": "dft", "known_error": "On molecular and organic crystals with hydrogen in our tests, none with a Hubbard U, it put 14 formation energies 0.1 eV per atom below their measured enthalpies, and made volumes 5% too small, on average. Its competing phases and elements may have used any of our builds. Put on one zero, their energies agreed within 0.13 meV per atom in nine of ten, but about one magnetic run in fifty ended in another state."}, "notes": ["The hull is built from a list of measured and predicted phases of these elements, in the same method. Most of those were relaxed by a learned potential and then loosely by DFT, which in a few left the potential's cell as it was.", "The formation energy leaves out zero-point energy, which matters with so much hydrogen.", "The cohesive energy is relative to free atoms, and not to free molecules.", "An organic compound can lie far above the hull and still keep, since its bonds change only over high barriers.", "The groups are judged by their atoms' distances, and leave out bonds to metals.", "A label such as C1 counts that element's sites, in the structure's order.", "The formation energy is relative to graphite, H₂ molecules, O₂ molecules and orthorhombic S₈.", "Our list of phases has no other structure of this formula, so none was compared.", "In a crystal of molecules, the gap in r²SCAN+rVV10 was typically 35 to 45% narrower than by G₀W₀ in our tests."], "values": {"formation_energy_eV_per_atom": -0.327, "energy_above_hull_meV_per_atom": 244, "cohesive_energy_eV_per_atom": 5.08, "band_gap_eV": 2.51, "gap_is_direct": false, "least_direct_gap_eV": 2.52, "density_g_per_cm3": 1.68, "volume_Å3_per_atom": 9.39, "magnetic_order": "none", "covalent_groups_of_non_metals_per_formula_unit": {"C10H6O6S2": 1, "C7H7O2": 2}, "dimensions_of_bonding": 0, "is_polar": false, "nearest_neighbours_Å": {"H–O": 1.0, "C–H": 1.08, "C–O": 1.31, "C–C": 1.37, "O–S": 1.46}, "neighbours": {"C1": "3 C (2 at 1.42 and 1 at 1.43 Å)", "C2, C4, C5, C6, C7, C8, C10 and C11": "1 H at 1.08 to 1.09 Å and 2 C at 1.37 to 1.42 Å (C–C–C 120 to 131°)", "C3": "2 C at 1.37 and 1.42 Å (121° apart) and 1 S at 1.78 Å", "C9 and C12": "1 O at 1.31 to 1.32 Å and 2 C at 1.40 to 1.44 Å", "H1, H2, H4, H5, H6, H7, H8 and H9": "1 C at 1.08 to 1.09 Å", "H3 and H10": "1 O at 1.00 to 1.01 Å, facing 1 O at 1.54 to 1.62 Å (O–H···O 159 to 172°)", "O1, O3 and O4": "1 S at 1.46 to 1.47 Å", "O2 and O5": "1 H at 1.00 to 1.01 Å and 1 C at 1.31 to 1.32 Å", "S": "3 O (2 at 1.46 and 1 at 1.47 Å) and 1 C at 1.78 Å"}, "lowest_mixture_of_other_formulas": [{"formula": "H2O", "space_group": "R-3", "share_of_atoms": 0.536, "formation_energy_eV_per_atom": -1.067, "structure_is_from": "the Materials Project"}, {"formula": "C", "share_of_atoms": 0.429}, {"formula": "S", "share_of_atoms": 0.036}], "energy_above_that_mixture_meV_per_atom": 244}, "structure": {"cell": {"a": 7.006, "b": 8.063, "c": 9.944, "alpha": 104.14, "beta": 104.56, "gamma": 90.2}, "sites": [["C", "2i", 0.0067, 0.0531, 0.4528], ["C", "2i", 0.1348, 0.8245, 0.5688], ["C", "2i", 0.1642, 0.0299, 0.3848], ["C", "2i", 0.1995, 0.2983, 0.8026], ["C", "2i", 0.2607, 0.3981, 0.7235], ["C", "2i", 0.2835, 0.8064, 0.5005], ["C", "2i", 0.2988, 0.9103, 0.4085], ["C", "2i", 0.3107, 0.2305, 0.9105], ["C", "2i", 0.337, 0.6799, 0.077], ["C", "2i", 0.3713, 0.5828, 0.1781], ["C", "2i", 0.4537, 0.4518, 0.7345], ["C", "2i", 0.4852, 0.7581, 0.0306], ["H", "2i", 0.0414, 0.2699, 0.7789], ["H", "2i", 0.1252, 0.7459, 0.641], ["H", "2i", 0.1229, 0.7695, 0.9486], ["H", "2i", 0.1452, 0.438, 0.6447], ["H", "2i", 0.2266, 0.1562, 0.9565], ["H", "2i", 0.2372, 0.527, 0.1904], ["H", "2i", 0.3922, 0.7133, 0.518], ["H", "2i", 0.4176, 0.898, 0.3562], ["H", "2i", 0.4743, 0.5313, 0.6649], ["H", "2i", 0.4878, 0.1401, 0.1228], ["O", "2i", -0.0001, 0.1158, 0.1518], ["O", "2i", 0.1499, 0.694, 0.017], ["O", "2i", 0.2248, 0.3315, 0.3429], ["O", "2i", 0.3538, 0.0821, 0.2066], ["O", "2i", 0.4091, 0.8236, 0.9214], ["S", "2i", 0.1874, 0.1523, 0.2629]], "relaxed_in": "r²SCAN+rVV10", "before_relaxation": {"source": "a measured one from the Crystallography Open Database", "space_group": "P-1", "cell": {"a": 7.058, "b": 8.158, "c": 10.068, "alpha": 102.65, "beta": 104.17, "gamma": 90.6}, "sites": [["C", "2i", 0.0067, 0.0524, 0.4528], ["C", "2i", 0.1332, 0.8255, 0.5686], ["C", "2i", 0.1625, 0.0297, 0.3841], ["C", "2i", 0.2005, 0.2959, 0.8039], ["C", "2i", 0.2621, 0.3946, 0.7243], ["C", "2i", 0.2794, 0.8081, 0.5005], ["C", "2i", 0.2946, 0.9114, 0.4077], ["C", "2i", 0.3103, 0.2297, 0.9122], ["C", "2i", 0.3412, 0.6796, 0.0763], ["C", "2i", 0.3744, 0.5845, 0.1783], ["C", "2i", 0.4525, 0.4486, 0.7346], ["C", "2i", 0.4883, 0.7577, 0.0297], ["H", "2i", 0.0632, 0.2698, 0.7812], ["H", "2i", 0.1248, 0.7554, 0.6311], ["H", "2i", 0.1469, 0.7615, 0.965], ["H", "2i", 0.1627, 0.4287, 0.6552], ["H", "2i", 0.2364, 0.166, 0.9528], ["H", "2i", 0.2594, 0.5341, 0.19], ["H", "2i", 0.3714, 0.7257, 0.5157], ["H", "2i", 0.3974, 0.8987, 0.3613], ["H", "2i", 0.4668, 0.5185, 0.6731], ["H", "2i", 0.4981, 0.1513, 0.1142], ["O", "2i", 0.002, 0.1208, 0.1555], ["O", "2i", 0.1556, 0.6916, 0.016], ["O", "2i", 0.2266, 0.3254, 0.34], ["O", "2i", 0.3491, 0.0832, 0.2067], ["O", "2i", 0.4122, 0.8224, 0.9204], ["S", "2i", 0.1865, 0.1524, 0.2628]]}}, "measured": ["Measured at 150 K: a = 7.058 Å, b = 8.158 Å, c = 10.068 Å, α = 102.65°, β = 104.17° and γ = 90.60° (Ma et al., CrystEngComm, 2021; COD 7241611). The relaxed volume is 3.9% smaller. In the measured cell, the relaxed fractional coordinates put every atom but H within 0.06 Å of its measured place, and every H within 0.23 Å. A measured place of H is often rough, above all where it was found with X-rays, which hardly see H and put it too near the atom that it is bonded to."], "notes_on_the_results": {"notes": ["DFT reaches this structure both by itself and after a learned potential has taken the relaxation's first steps. No distortion of lower symmetry was looked for, except any that an order of spins or orbitals brings, so the crystal may be unstable against one.", "The strongest bonds, judged by their lengths, form separate C₁₀H₆O₆S₂ and C₇H₇O₂ groups, and the shortest contact between those is H–O at 1.54 Å. Between atoms other than H it is O–O at 2.55 Å.", "No moments survive from a start with parallel spins.", "The band gap is indirect, from the zone-boundary point k = (0, 0.5, −0.5) to a point near k = (0.17, 0, 0.12). The least direct gap lies at Γ. Here k is in the reciprocal axes of the conventional cell."]}, "run_times": {"relaxation_and_ground_state": ["The learned potential PET-MAD, first guess at the structure, which DFT may not use (56 atoms): 53 s on 4 vCPUs (AMD EPYC).", "r²SCAN+rVV10 single point, 2 runs (56 atoms, spin-polarised): 20 s (18 k-points) and 26 s (24 k-points) on 16 vCPUs.", "r²SCAN+rVV10 relaxation, 5 runs (56 atoms): from 10 s (24 k-points, 2 steps) to 31 s (18 k-points, 14 steps) on 16 vCPUs, summing to 91 s.", "r²SCAN+rVV10 single point with band energies, 2 runs (56 atoms, 24 k-points): 11 s (bands at 44 k-points) and 20 s (bands at 107 k-points) on 16 vCPUs (AMD EPYC).", "Together these used 48 vCPU-minutes."]}}